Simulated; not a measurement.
{"formula": "BiAlO3", "space_group": "R3c", "property": "point defect", "of": {"defect": "Mn on Al's site"}, "method": {"name": "r²SCAN supercell at one k-point, searched from several starting structures in PBEsol, corrected for its size, and set against HSE06's band edges", "program": "VASP 6.6.1, with our DFT code for the band edges and the permittivity, and pydefect 0.10.1 for the correction", "known_error": "Twenty-nine levels of Ti to Cu, nearly all in tetrahedral semiconductors, were 0.2 eV from measured ones on average, but both in gaps of over 3.5 eV were 0.8 too high; formation energies were 0.5 eV off for Schottky and Frenkel pairs, nearly all in halides, and a like calculation of neutral oxygen vacancies was 0.8 eV off."}, "notes": ["Charges from +4 to −4 were calculated, in a supercell of 80 atoms whose images lie 10.7 Å apart. There, at one mean-value k-point, away from Γ, VASP relaxed 49 defect structures with PBEsol, and then, with r²SCAN, the best at each charge that the defect held. A relaxation stops, often at its first step in the second functional, once it is predicted to gain under 4 meV more in the first or 8 meV in the second, and that gain is counted. One that runs out of steps may have up to 50 meV left. The size correction (after Kumagai and Oba) uses a static permittivity of 30 to 56 by axis.", "The band edges are HSE06's, by our DFT code, 4.1 eV apart. Aligned by the mean electrostatic potential, HSE06's valence-band top lies 0.67 eV below r²SCAN's, and its conduction-band bottom 0.06 eV above r²SCAN's, whose gap is 3.41 eV with the supercell's settings. These values leave out spin–orbit coupling, which narrows the ground state's gap by 0.43 eV. Unless it is said below, a deep level stays put while those edges move, so its depth changes by that edge's shift.", "Only the nearest neighbours are listed, so longer bonds may be left out.", "The remaining notes are on the crystal's structure and ground state.", "The measured crystal that matches it was made under high pressure, and may be only metastable at normal pressure.", "A real form can lie above another if it is made at high pressure or temperature. DFT can also misrank two forms, as r²SCAN puts rutile above anatase, and hcp Co above bcc.", "With spin–orbit coupling a gap in r²SCAN is usually too narrow, so it needn't be nearer the real one than the gap without."], "caution": "Some of these results are doubtful; see the notes after them.", "structure": {"cell": {"a": 5.373, "c": 13.358}, "sites": [["Bi", "6a", 0, 0, 0], ["Al", "6a", 0, 0, 0.2241], ["O", "18b", 0.1352, 0.3445, 0.295]], "relaxed_in": "r²SCAN", "starting_structure": "a measured one from the Crystallography Open Database"}, "values": {"stable_charges": null, "transition_levels": null, "formation_energy_with_fermi_level_at_valence_band_top_eV": null, "formation_energy_with_fermi_level_in_mid_gap_eV": null}, "ground_state": {"method": "r²SCAN", "program": "our DFT code", "energy_above_hull_meV_per_atom": 53, "magnetic_order": "none"}, "notes_on_the_results": {"notes": ["The defect's levels aren't settled, since at a charge of −1 a run didn't finish or didn't settle.", "The study goes on without counting those runs of the defect, so none of the numbers below is settled. As the Fermi level rises through the gap, the defect's charge goes from +4 to +1, then 0, then −3. (+4/+1) isn't settled: at a charge of +2, a further electron may well be held like the one before it, but this method can't show by how much. The charge of +1 may not be stable at all, since the state at a charge of +2 may lie lower. (+1/0) lies 2.51 eV above the valence-band top and 1.63 eV below the conduction-band bottom. (0/−3) lies 4.08 eV above the valence-band top and 0.06 eV below the conduction-band bottom. It takes more than one electron at once (negative U), and there the charge −1 lies 0.62 eV higher and −2 lies 1.41 eV higher.", "At a charge of +4, it has 6 O at 1.76 to 1.93 Å, where Al had 6 O at 1.87 to 1.98 Å. At a charge of +1, with three unpaired electrons and 94% of the atoms' spin on one Mn, it has 6 O at 1.88 to 1.96 Å, where Al had 6 O at 1.87 to 1.98 Å. At a charge of 0, with four unpaired electrons and 94% of the atoms' spin on one Mn, it has 6 O at 1.90 to 2.16 Å, where Al had 6 O at 1.87 to 1.98 Å. At a charge of −3, with five unpaired electrons and 92% of the atoms' spin on one Mn, it has 6 O at 2.04 to 2.24 Å, where Al had 6 O at 1.87 to 1.98 Å.", "Formation energy, not settled: −0.09 eV with the Fermi level in mid-gap (−2.90 eV at the valence-band top and 0.18 eV at the conduction-band bottom), under the conditions of growth that favour the defect most, with chemical potentials, counted from the elements at 0 K, of −2.13 eV for Mn and −5.17 eV for Al, in equilibrium with elemental Bi, solid Bi₂O₃ from the Materials Project and solid BiMn₂O₅ from the Materials Project. Where the energy is below zero, the defect would form until it had moved the Fermi level. These energies put the crystal 53 meV per atom above its competing phases of other formulas, so it is taken as level with them, which narrows the chemical potentials' range or fixes them.", "At a charge of 0 the defect can capture a hole from the valence-band top, which frees 2.51 eV. Its luminescence isn't settled, since its levels aren't, so these numbers are only for information. The atoms then move, by 2.8 amu^½ Å in mass-weighted distance, and give 1.18 eV to phonons, so the emission peaks at 1.33 eV. Of that relaxation, 0.33 eV is the correction for the cell's size, mostly for the ions' polarisation beyond it. The motion and its forces are only those within the cell. By the forces that set off that motion, the phonons' mean energy is 63 meV, and so the Huang–Rhys factor is 19. That makes the band 0.64 eV wide at half its height in the cold, and 0.70 eV at 300 K. The two states' parabolas cross 0.37 eV up, which is the classical barrier to capture without light. Any error in HSE06's gap passes into these energies.", "At a charge of −1 at least one starting structure didn't settle, or rearranged the whole cell, and is left out. Where Mn has a partly filled d or f shell, its levels are less sure, since r²SCAN misplaces such a shell. That near the conduction-band bottom, and at so high a charge, (0/−3) may not lie in the gap at all, given the error of the correction for the cell's size.", "These further numbers aren't settled. By r²SCAN's own states, at +4, +2, +1, 0, −1, −2, −3 and −4, without the trapped one, (+4/+1) lies 0.25 eV above the valence-band top.", "The remaining notes are on the crystal's structure and ground state.", "Another structure of this formula, one built by analogy with a form of BiGaO₃, in space group Pcca, lies 7 meV per atom below the crystal.", "Without spin–orbit coupling, a wide gap in r²SCAN of an oxide of Bi is typically within about 10% of the measured edge of absorption."]}, "run_times": {"this_property": ["Our DFT code, r²SCAN single point (10 atoms, 108 k-points): 6 s on 4 vCPUs (AMD EPYC).", "Our DFT code, HSE06 single point with band energies (10 atoms, 4×4×4 k-mesh, bands at 1 k-point): 13 s on 16 vCPUs (AMD EPYC).", "Our DFT code, r²SCAN single point with band energies (10 atoms, 196 k-points, bands at 4 k-points): 8 s on 4 vCPUs (AMD EPYC).", "Our DFT code, r²SCAN DFPT Γ-point phonons, permittivity and Born charges with their ground state (10 atoms, 108 k-points, further k-points of its own for the field's response): 13 s on 16 vCPUs (AMD EPYC).", "pydefect, finite-size charge corrections, 62 runs: 2 to 6 s each on 4 vCPUs, summing to 2.8 min.", "Its runs, timed or not, include those on the perfect crystal, and any on an element, but not those behind its hull of competing phases."]}}